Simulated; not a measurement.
{"formula": "AuIn3O6", "space_group": "P-1", "property": "lattice thermal conductivity", "of": {"temperature_K": 300}, "method": {"name": "the phonons' Boltzmann equation with three-phonon, four-phonon and isotope scattering, and wave-like tunnelling between branches, on forces from r²SCAN", "program": "The DFT code, phono3py 4.13 and FourPhonon 1.3, with our own scripts for the force constants", "known_error": "In our test of r²SCAN near 300 K on 44 crystals that are bonded in three dimensions, it lay typically 13% above single crystals' measured values and 50% above polycrystals', and one in ten was off by a factor of 2."}, "notes": ["The crystal is taken as perfectly ordered, and any mixing of its elements on one kind of site, as in a solid solution, would usually lower the conductivity, and greatly if their masses differ widely.", "The conductivity is a mean over directions, for the perfect lattice as it is at 0 K, whether or not that survives to this temperature.", "The force constants were fitted to the forces in 142 randomly displaced supercells, with Born charges found by perturbation theory with r²SCAN.", "The strongest bonds set the cubic forces' share, which says little of a loosely held atom.", "The carriers' medians are weighted by the heat that each mode carries, and that of the free path needn't be the product of the other two. These medians follow whichever modes still carry the heat, so more scattering can raise them.", "Branches are counted from the lowest at each wavevector.", "The phonons' mesh has 945 wavevectors, and a listed mode's share of the heat is that of all its equivalent wavevectors together. The modes nearest Γ also stand for the longer waves that the mesh misses, so their shares, and those of the lowest frequencies, depend on the mesh.", "Tunnelling between branches is in the conductivity, and is left out of the shares of the heat and of the medians.", "An element's sites are numbered in the order in which the structure lists them.", "Wavevectors q are in the reciprocal axes of the conventional cell.", "The values leave out spin–orbit coupling.", "The remaining notes are on the crystal's structure and ground state.", "The gap of an oxide of Zn, Cd, In or tetravalent Sn in r²SCAN is often half the real one."], "structure": {"cell": {"a": 3.348, "b": 5.414, "c": 6.964, "alpha": 88.53, "beta": 78.33, "gamma": 89.06}, "sites": [["Au", "1a", 0, 0, 0], ["In", "1b", 0, 0, 0.5], ["In", "2i", 0.3833, 0.5277, 0.7626], ["O", "2i", 0.1162, 0.1949, 0.2223], ["O", "2i", 0.1775, 0.6717, 0.0938], ["O", "2i", 0.4715, 0.255, 0.5409]], "relaxed_in": "r²SCAN", "starting_structure": "a calculated one, made by putting other elements into a structure from the Materials Project or the Crystallography Open Database and relaxing it with the learned potential PET-OMat"}, "values": {"conductivity_W_per_m_K": 7.6, "conductivity_by_axis_W_per_m_K": {"a": 8.5, "b": 8.5, "c": 6.1}, "principal_conductivities_W_per_m_K": [5.8, 8.1, 9.0], "isotopically_pure_conductivity_W_per_m_K": 7.6, "conductivity_in_100_nm_grains_W_per_m_K": 4.8, "conductivity_by_axis_within_one_100_nm_grain_W_per_m_K": {"a": 5.2, "b": 5.2, "c": 4.0}, "frequency_below_which_heat_is_carried_in_100_nm_grains_cm-1": {"50%": 85, "90%": 232}, "percent_of_heat_by_the_lowest_three_branches_in_100_nm_grains": 59, "lattice_thermal_diffusivity_mm2_per_s": 2.9, "isochoric_heat_capacity_MJ_per_m3_K": 2.66, "heat_carriers": {"median_free_path_nm": 49, "median_speed_km_per_s": 2.9, "median_lifetime_ps": 14, "percent_of_heat_capacity_that_carries_half_the_heat": 0.67}, "frequency_below_which_heat_is_carried_cm-1": {"50%": 57, "90%": 171}, "percent_of_heat_by_frequency_cm-1": {"0 to 50": 40, "50 to 100": 34, "100 to 150": 12, "150 to 200": 7, "200 to 250": 2, "250 to 300": 1, "over 300": 5}, "percent_of_heat_by_branch": {"1": 16, "2": 29, "3": 29, "4": 3, "5": 3, "6": 1, "7 to 30": 18}, "modes_that_carry_the_most_heat": [{"branch": 3, "at": "q = (0, 1/9, 0)", "equivalent_wavevectors": 2, "frequency_cm-1": 44, "speed_km_per_s": 6.4, "lifetime_ps": 73, "percent_of_heat": 5.4}, {"branch": 3, "at": "q = (1/15, 0, 0)", "equivalent_wavevectors": 2, "frequency_cm-1": 36, "speed_km_per_s": 5.1, "lifetime_ps": 92, "percent_of_heat": 4.2}, {"branch": 3, "at": "q = (1/15, 0, 1/7)", "equivalent_wavevectors": 2, "frequency_cm-1": 51, "speed_km_per_s": 5.7, "lifetime_ps": 44, "percent_of_heat": 2.4}, {"branch": 2, "at": "q = (1/15, 0, 0)", "equivalent_wavevectors": 2, "frequency_cm-1": 20, "speed_km_per_s": 3.5, "lifetime_ps": 110, "percent_of_heat": 2.2}, {"branch": 3, "at": "q = (1/15, −1/9, 0)", "equivalent_wavevectors": 2, "frequency_cm-1": 55, "speed_km_per_s": 5.8, "lifetime_ps": 38, "percent_of_heat": 2.0}, {"branch": 2, "at": "q = (1/15, 1/9, 0)", "equivalent_wavevectors": 2, "frequency_cm-1": 32, "speed_km_per_s": 3.2, "lifetime_ps": 120, "percent_of_heat": 1.9}, {"branch": 2, "at": "q = (1/15, −1/9, 1/7)", "equivalent_wavevectors": 2, "frequency_cm-1": 39, "speed_km_per_s": 3.3, "lifetime_ps": 110, "percent_of_heat": 1.7}, {"branch": 2, "at": "q = (0, 0, 1/7)", "equivalent_wavevectors": 2, "frequency_cm-1": 20, "speed_km_per_s": 3.4, "lifetime_ps": 79, "percent_of_heat": 1.6}], "heat_capacity_weighted_anharmonic_linewidth_percent_of_frequency": 2.5, "cubic_forces_at_classical_thermal_displacements_percent_of_harmonic": 15, "four_phonon_percent_of_heat_carrying_phonons_scattering": 8, "tunnelling_percent_of_conductivity": 4}, "ground_state": {"method": "r²SCAN", "program": "dft", "energy_above_hull_meV_per_atom": 31, "magnetic_order": "none"}, "notes_on_the_results": {"notes": ["The direction of the lowest principal value lies 8° from the normal to a and b.", "The conductivity would be 9% higher without four-phonon scattering, and 1% lower in the relaxation-time approximation.", "Our own correction for the longest sound waves, which phono3py's mesh samples poorly, gives 14% of the conductivity.", "The grains' walls are taken to scatter every phonon. The conductivity in grains includes 0.34 W/(m K) of tunnelling, which was calculated again with the walls' scattering added to the modes' widths. The values by axis within one grain include tunnelling.", "Tunnelling isn't calculated again for the mean values without four-phonon scattering and with one isotope of each element, but is held at 0.34 W/(m K).", "By the fitted force constants, the lowest optical mode at Γ is 107 cm⁻¹, moving the atoms mostly along a, with 62% of its kinetic energy on In (62% on In1) and 31% on Au; and the lowest mode of the waves that double the cell, at q = (0, 1/2, 0), is 61 cm⁻¹, moving the atoms mostly along c, with 45% of its kinetic energy on In (38% on In1), 41% on Au and 14% on O. A mode can be low because its atoms are heavy, so these shares needn't show which atom is held most loosely.", "A separate calculation of its harmonic spectrum, by frozen waves, found no imaginary mode at its own wavevectors."]}, "run_times": {"this_property": ["Drawing of randomly displaced supercells: 2 s on 4 vCPUs (AMD EPYC).", "r²SCAN single point, 84 runs: from 14 s (30 atoms, 12 k-points) to 29 s (50 atoms, 2×2×2 k-mesh) on 4 vCPUs (AMD EPYC), summing to 32 min.", "r²SCAN single point, 62 runs: from 7 s (50 atoms, 12 k-points) to 20 s (50 atoms, 3×3×3 k-mesh) on 16 vCPUs (AMD EPYC), summing to 11 min.", "r²SCAN DFPT permittivity and Born charges with their ground state (10 atoms, 126 k-points, further k-points of its own for the field's response): 31 s on 16 vCPUs (AMD EPYC).", "phono3py and FourPhonon, phonon Boltzmann transport with three-phonon scattering and randomly sampled four-phonon processes, after a fit of force constants to given forces (10 atoms, 945 three-phonon q-points): 11 min on 16 vCPUs (AMD EPYC).", "Together these used 8.3 vCPU-hours."]}}